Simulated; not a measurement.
{"material": "Nb₂AlC on N-terminated diamond(001)", "family": "contacts to diamond", "design": {"semiconductor": "diamond", "face": "(001)", "contact": "Nb2AlC", "termination": "N"}, "name": "Nb₂AlC on N-terminated diamond(001)", "semiconductor": "diamond", "semiconductor_face": "(001)", "contact": "Nb2AlC", "contact_structure": "MAX phase", "contact_space_group": "P6_3/mmc", "spin": "none, so any magnetic order is left out", "terminating_element": "N", "segregated_element": null, "method": "Periodic cells of alternating semiconductor and contact, each with two interfaces and its own orientation of the contact, which takes the strain. The learned potential PET-MAD chose each cell's endings and arrangement. Our DFT code then relaxed all but the semiconductor's middle in r²SCAN (PAW, 480 eV). A barrier joins r²SCAN's Fermi level to the bulk's HSE06 band edges through the electrostatic potential in that middle, with spin–orbit coupling in the valence edge. It and the interface energy are means of the cell's two interfaces. The interface energy is against the bulk semiconductor and the strained contact, whose strain energy is the learned potential's, at the chemical potentials given, which are in the middle of any range that is left free, and against the pure element for any added atoms. That with no reservoir has each cell at the potentials that favour it least, of those that the two crystals allow. A relaxation has settled once its forces are under 0.12 eV/Å and the next step promises under 0.03 eV, or once they are under 0.35 eV/Å and two steps have gained under 0.03 eV.", "check_against_measurements": {"summary": "This method failed its comparison with measurements on such contacts. Against published hole barriers of 38 contacts on bare or terminated diamond, it was 0.62 eV off (root mean square), and 0.31 eV too high on average. The difference between two contacts or terminations was 0.66 eV off, which ties with the 0.67 eV of predicting none. Compounds and interface energies are unchecked. That comparison came before terminated faces were made to keep their order, and a rerun of most of those cases was no better. The calculated gap is 5.30 eV, against a measured 5.47 (as quoted by Baumann and Nemanich, Journal of Applied Physics 83, 2072, 1998). So these values are this method's, and aren't known to be a real contact's.", "properties": {}}, "notes": ["with one cell, the barrier is that of the arrangement found, and another search could give a different one", "every interface is clean and at 0 K; the search lets the outer 3 to 4 Å of each crystal mix, which for a reactive metal can take up most or all of the contact, as that may be only 11 Å thick", "the search is short and can miss the lowest arrangement, and the barriers have no image lowering or band bending", "the k-mesh is shifted to leave out the zone's centre, so states at a band's very edge aren't sampled; a negative barrier means that the Fermi level lies in the band, and its size is rough", "VASP supplied the band edges' small steps from the k-mesh to the true extrema, and the spin–orbit shift", "each face has one terminating atom for each of its outer atoms, and the search favoured arrangements that keep that layer on it under the contact"], "electron_barrier_eV": 3.41, "hole_barrier_eV": 1.89, "hse06_band_gap_eV": 5.3, "interface_energy_J_per_m2": 1.26, "interface_energy_with_no_reservoir_J_per_m2": 2.58, "values_are": "means over the cells", "cells_without_a_result": 0, "barrier_standard_error_eV": 0.3, "barrier_standard_error_is": "from the difference between a cell's two interfaces", "chemical_potentials_against_the_elements_eV": {"C": 0.0, "Nb": -0.63, "Al": -1.25}, "cells": [{"contact_face": "(0001)", "contact_strains_percent": [-2.7, -6.4], "area_angstrom2": 38.0, "formula": "C123Al10N12Nb30", "electron_barrier_eV": 3.41, "hole_barrier_eV": 1.89, "interface_energy_J_per_m2": 1.26, "rough_electron_barriers_at_the_semiconductors_upper_and_lower_faces_from_the_field_in_its_middle_eV": [3.11, 3.71], "k_mesh": [6, 4, 1], "largest_force_eV_per_angstrom": 0.321, "relaxation_settled": true, "thickest_mixed_layer_angstrom": 0.0, "contact_atoms": 55, "contact_atoms_over_3.6_angstrom_from_the_semiconductors": 45, "structure_from_the_learned_potential": {"lattice_angstrom": [[-5.035, 0.0, 0.0], [-2.518, -7.553, 0.0], [0.561, 1.87, 37.231]], "species": ["Nb", "Nb", "Nb", "Nb", "Nb", "C", "C", "C", "C", "C", "Nb", "Nb", "Nb", "Nb", "Nb", "N", "N", "N", "N", "N", "N", "C", "C", "C", "C", "C", "C", "C", "C", "C", "C", "C", "C", "C", "C", "C", "C", "C", "C", "C", "C", "C", "C", "C", "C", "C", "C", "C", "C", "C", "C", "C", "C", "C", "C", "C", "C", "C", "C", "C", "C", "C", "C", "C", "C", "C", "C", "C", "C", "C", "C", "C", "C", "C", "C", "C", "C", "C", "C", "C", "C", "C", "C", "C", "C", "C", "C", "C", "C", "C", "C", "C", "C", "C", "C", "C", "C", "C", "C", "C", "C", "C", "C", "C", "C", "C", "C", "C", "C", "C", "C", "C", "C", "C", "C", "C", "C", "C", "C", "C", "C", "C", "C", "C", "C", "C", "C", "C", "C", "N", "N", "N", "N", "N", "N", "Nb", "Nb", "Nb", "Nb", "Nb", "C", "C", "C", "C", "C", "Nb", "Nb", "Nb", "Nb", "Nb", "Al", "Al", "Al", "Al", "Al", "Nb", "Nb", "Nb", "Nb", "Nb", "C", "C", "C", "C", "C", "Nb", "Nb", "Nb", "Nb", "Nb", "Al", "Al", "Al", "Al", "Al"], "cartesian_positions_angstrom": [[-6.879, -6.872, -13.17], [-1.837, -0.845, -13.171], [-1.861, -3.865, -13.147], [-4.356, -2.351, -13.144], [-4.354, -5.358, -13.099], [-3.536, -6.855, -11.837], [-3.537, -0.858, -11.841], [-1.042, -2.364, -11.826], [-3.483, -3.876, -11.789], [-6.121, -5.34, -11.785], [-5.3, -6.866, -10.62], [-5.204, -3.839, -10.608], [-5.293, -0.865, -10.549], [-2.732, -2.307, -10.471], [-2.825, -5.448, -10.21], [-3.733, -7.036, -9.288], [-3.834, -1.152, -8.868], [-3.796, -3.538, -8.858], [-1.319, -1.556, -8.804], [-6.298, -3.863, -8.797], [-6.312, -6.244, -8.794], [-3.714, -4.806, -8.107], [-1.289, -0.212, -8.084], [-6.311, -7.517, -8.007], [-3.814, -2.408, -7.983], [-6.26, -5.038, -7.971], [-1.276, -2.651, -7.95], [-4.977, -5.011, -7.161], [-0.026, -0.029, -7.139], [-2.513, -0.009, -7.139], [-2.518, -4.989, -7.131], [-2.537, -2.519, -7.07], [-5.044, -2.524, -7.074], [-4.998, -6.286, -6.263], [-2.55, -6.284, -6.265], [-2.52, -1.251, -6.22], [-5.058, -1.257, -6.212], [-5.012, -3.775, -6.213], [-2.523, -3.778, -6.191], [-6.298, -6.292, -5.379], [-3.774, -6.301, -5.342], [-3.781, -1.259, -5.334], [-6.283, -3.774, -5.325], [-1.27, -1.252, -5.322], [-3.773, -3.788, -5.314], [-6.3, -7.547, -4.465], [-6.297, -5.04, -4.458], [-3.776, -5.041, -4.443], [-1.256, 0.0, -4.444], [-1.256, -2.516, -4.442], [-3.778, -2.52, -4.442], [-5.036, -5.036, -3.561], [-5.036, -2.518, -3.561], [-2.518, -5.036, -3.561], [-2.518, -2.518, -3.561], [-2.518, 0.0, -3.561], [0.0, 0.0, -3.561], [-5.036, -3.777, -2.67], [-5.036, -1.259, -2.67], [-2.518, -3.777, -2.67], [-2.518, -1.259, -2.67], [-5.036, -6.294, -2.67], [-2.518, -6.294, -2.67], [-3.777, -6.294, -1.78], [-3.777, -3.777, -1.78], [-6.294, -6.294, -1.78], [-6.294, -3.777, -1.78], [-1.259, -1.259, -1.78], [-3.777, -1.259, -1.78], [-3.777, -5.036, -0.89], [-3.777, -2.518, -0.89], [-6.294, -5.036, -0.89], [-1.259, -2.518, -0.89], [-1.259, 0.0, -0.89], [-3.777, 0.0, -0.89], [-2.518, -7.553, 0.0], [-2.518, -5.036, 0.0], [-5.036, -7.553, 0.0], [-5.036, -5.036, 0.0], [-5.036, -2.518, 0.0], [-2.518, -2.518, 0.0], [-2.518, -6.294, 0.89], [-2.518, -3.777, 0.89], [-5.036, -6.294, 0.89], [-5.036, -3.777, 0.89], [-5.036, -1.259, 0.89], [-2.518, -1.259, 0.89], [-3.777, -1.259, 1.78], [-6.294, -6.294, 1.78], [-1.259, -1.259, 1.78], [-3.777, -6.294, 1.78], [-3.777, -3.777, 1.78], [-1.259, -3.777, 1.78], [-6.294, -7.553, 2.67], [-6.294, -5.036, 2.67], [-3.777, -7.553, 2.67], [-3.777, -5.036, 2.67], [-3.777, -2.518, 2.67], [-1.259, -2.518, 2.67], [-2.518, -2.518, 3.561], [-5.036, -7.553, 3.561], [-5.036, -2.518, 3.561], [-2.518, -7.553, 3.561], [-2.518, -5.036, 3.561], [-5.036, -5.036, 3.561], [-5.049, -6.295, 4.451], [-2.52, -6.294, 4.45], [-2.523, -3.772, 4.445], [-5.049, -3.771, 4.441], [-5.04, -1.267, 4.451], [-2.525, -1.262, 4.446], [-3.786, -3.777, 5.332], [-6.302, -6.297, 5.339], [-3.786, -6.296, 5.324], [-6.302, -3.777, 5.344], [-1.264, -1.259, 5.34], [-3.78, -1.261, 5.34], [-3.793, -5.036, 6.207], [-3.786, -2.533, 6.223], [-3.782, -0.005, 6.227], [-6.309, -5.034, 6.218], [-3.788, -7.541, 6.219], [-1.271, -2.518, 6.233], [-5.036, -5.024, 7.107], [-2.542, -5.03, 7.106], [-2.531, -7.536, 7.114], [-2.534, -2.526, 7.119], [-2.52, 0.007, 7.124], [-5.038, -2.514, 7.121], [-5.037, -1.237, 7.956], [-2.539, -3.795, 7.959], [-2.524, -1.27, 7.958], [-2.54, -6.268, 7.959], [-5.042, -6.267, 7.968], [-5.039, -3.787, 7.971], [-6.26, -4.998, 9.544], [-3.734, -0.584, 9.643], [-1.218, -1.881, 9.647], [-3.768, -3.561, 9.717], [-3.773, -6.472, 9.718], [-5.513, -3.484, 10.945], [-5.517, -6.538, 10.945], [-2.921, -5.014, 10.963], [-2.958, -2.006, 10.967], [-0.435, -0.466, 10.968], [-4.673, -5.012, 12.25], [-2.141, -0.473, 12.276], [-4.658, -1.997, 12.276], [-2.13, -3.499, 12.287], [-7.165, -6.525, 12.289], [-1.319, -1.988, 14.587], [-3.836, -0.484, 14.587], [-3.837, -6.517, 14.58], [-6.35, -5.013, 14.586], [-3.837, -3.509, 14.58], [-4.659, -1.996, 16.89], [-2.141, -0.485, 16.89], [-7.177, -6.528, 16.889], [-4.659, -5.018, 16.891], [-2.142, -3.507, 16.888], [-5.487, -3.506, 18.183], [-2.968, -1.995, 18.184], [-0.452, -0.485, 18.184], [-5.487, -6.527, 18.185], [-2.968, -5.017, 18.185], [-1.276, -1.996, 19.476], [-3.794, -0.486, 19.474], [-3.794, -6.527, 19.475], [-6.311, -5.016, 19.476], [-3.794, -3.506, 19.474], [-4.615, -2.005, 21.788], [-2.095, -0.495, 21.776], [-7.124, -6.53, 21.775], [-4.61, -5.005, 21.784], [-2.102, -3.503, 21.783]]}, "structure_relaxed_in_r2scan": {"lattice_angstrom": [[-5.035, 0.0, 0.0], [-2.518, -7.553, 0.0], [0.629, 1.842, 37.217]], "species": ["Nb", "Nb", "Nb", "Nb", "Nb", "C", "C", "C", "C", "C", "Nb", "Nb", "Nb", "Nb", "Nb", "N", "N", "N", "N", "N", "N", "C", "C", "C", "C", "C", "C", "C", "C", "C", "C", "C", "C", "C", "C", "C", "C", "C", "C", "C", "C", "C", "C", "C", "C", "C", "C", "C", "C", "C", "C", "C", "C", "C", "C", "C", "C", "C", "C", "C", "C", "C", "C", "C", "C", "C", "C", "C", "C", "C", "C", "C", "C", "C", "C", "C", "C", "C", "C", "C", "C", "C", "C", "C", "C", "C", "C", "C", "C", "C", "C", "C", "C", "C", "C", "C", "C", "C", "C", "C", "C", "C", "C", "C", "C", "C", "C", "C", "C", "C", "C", "C", "C", "C", "C", "C", "C", "C", "C", "C", "C", "C", "C", "C", "C", "C", "C", "C", "C", "N", "N", "N", "N", "N", "N", "Nb", "Nb", "Nb", "Nb", "Nb", "C", "C", "C", "C", "C", "Nb", "Nb", "Nb", "Nb", "Nb", "Al", "Al", "Al", "Al", "Al", "Nb", "Nb", "Nb", "Nb", "Nb", "C", "C", "C", "C", "C", "Nb", "Nb", "Nb", "Nb", "Nb", "Al", "Al", "Al", "Al", "Al"], "cartesian_positions_angstrom": [[-6.878, -6.844, -13.169], [-1.838, -0.81, -13.148], [-1.855, -3.844, -13.124], [-4.359, -2.33, -13.12], [-4.354, -5.33, -13.118], [-3.549, -6.843, -11.842], [-3.537, -0.822, -11.831], [-1.046, -2.335, -11.822], [-3.508, -3.848, -11.785], [-6.124, -5.313, -11.788], [-5.31, -6.828, -10.62], [-5.207, -3.82, -10.577], [-5.288, -0.846, -10.533], [-2.755, -2.285, -10.471], [-2.844, -5.462, -10.196], [-3.731, -7.036, -9.302], [-3.828, -1.168, -8.856], [-3.777, -3.547, -8.86], [-1.316, -1.545, -8.812], [-6.303, -3.868, -8.795], [-6.321, -6.257, -8.792], [-3.697, -4.82, -8.107], [-1.294, -0.217, -8.092], [-6.322, -7.526, -8.002], [-3.814, -2.418, -7.98], [-6.257, -5.048, -7.96], [-1.272, -2.644, -7.955], [-4.969, -5.014, -7.164], [-0.033, -0.025, -7.145], [-2.523, -0.007, -7.149], [-2.512, -4.998, -7.124], [-2.535, -2.524, -7.081], [-5.044, -2.532, -7.074], [-4.996, -6.286, -6.27], [-2.553, -6.29, -6.263], [-2.517, -1.255, -6.23], [-5.052, -1.261, -6.223], [-5.013, -3.785, -6.212], [-2.525, -3.774, -6.201], [-6.293, -6.295, -5.376], [-3.776, -6.298, -5.342], [-3.78, -1.255, -5.346], [-6.291, -3.775, -5.334], [-1.263, -1.257, -5.334], [-3.772, -3.78, -5.32], [-6.294, -7.553, -4.461], [-6.293, -5.036, -4.461], [-3.778, -5.036, -4.447], [-1.26, -0.004, -4.449], [-1.258, -2.518, -4.445], [-3.777, -2.512, -4.447], [-5.036, -5.036, -3.561], [-5.036, -2.518, -3.561], [-2.518, -5.036, -3.561], [-2.518, -2.518, -3.561], [-2.518, 0.0, -3.561], [0.0, 0.0, -3.561], [-5.036, -3.777, -2.67], [-5.036, -1.259, -2.67], [-2.518, -3.777, -2.67], [-2.518, -1.259, -2.67], [-5.036, -6.294, -2.67], [-2.518, -6.294, -2.67], [-3.777, -6.294, -1.78], [-3.777, -3.777, -1.78], [-6.294, -6.294, -1.78], [-6.294, -3.777, -1.78], [-1.259, -1.259, -1.78], [-3.777, -1.259, -1.78], [-3.777, -5.036, -0.89], [-3.777, -2.518, -0.89], [-6.294, -5.036, -0.89], [-1.259, -2.518, -0.89], [-1.259, 0.0, -0.89], [-3.777, 0.0, -0.89], [-2.518, -7.553, 0.0], [-2.518, -5.036, 0.0], [-5.036, -7.553, 0.0], [-5.036, -5.036, 0.0], [-5.036, -2.518, 0.0], [-2.518, -2.518, 0.0], [-2.518, -6.294, 0.89], [-2.518, -3.777, 0.89], [-5.036, -6.294, 0.89], [-5.036, -3.777, 0.89], [-5.036, -1.259, 0.89], [-2.518, -1.259, 0.89], [-3.777, -1.259, 1.78], [-6.294, -6.294, 1.78], [-1.259, -1.259, 1.78], [-3.777, -6.294, 1.78], [-3.777, -3.777, 1.78], [-1.259, -3.777, 1.78], [-6.294, -7.553, 2.67], [-6.294, -5.036, 2.67], [-3.777, -7.553, 2.67], [-3.777, -5.036, 2.67], [-3.777, -2.518, 2.67], [-1.259, -2.518, 2.67], [-2.518, -2.518, 3.561], [-5.036, -7.553, 3.561], [-5.036, -2.518, 3.561], [-2.518, -7.553, 3.561], [-2.518, -5.036, 3.561], [-5.036, -5.036, 3.561], [-5.041, -6.294, 4.448], [-2.524, -6.294, 4.449], [-2.519, -3.775, 4.452], [-5.04, -3.774, 4.449], [-5.042, -1.261, 4.453], [-2.523, -1.26, 4.449], [-3.783, -3.778, 5.338], [-6.297, -6.297, 5.342], [-3.786, -6.299, 5.336], [-6.293, -3.773, 5.347], [-1.267, -1.253, 5.342], [-3.78, -1.258, 5.343], [-3.785, -5.039, 6.213], [-3.786, -2.525, 6.23], [-3.782, -0.002, 6.235], [-6.296, -5.035, 6.228], [-3.788, -7.546, 6.232], [-1.258, -2.51, 6.233], [-5.028, -5.038, 7.123], [-2.536, -5.04, 7.102], [-2.528, -7.538, 7.118], [-2.523, -2.541, 7.117], [-2.52, -0.011, 7.132], [-5.036, -2.516, 7.134], [-5.027, -1.22, 7.968], [-2.523, -3.814, 7.956], [-2.51, -1.304, 7.973], [-2.532, -6.272, 7.952], [-5.044, -6.295, 7.993], [-5.044, -3.776, 7.996], [-6.206, -4.996, 9.599], [-3.684, -0.567, 9.639], [-1.161, -1.908, 9.648], [-3.707, -3.55, 9.721], [-3.711, -6.486, 9.722], [-5.439, -3.492, 10.955], [-5.443, -6.533, 10.948], [-2.862, -5.016, 10.975], [-2.891, -2.003, 10.951], [-0.373, -0.473, 10.96], [-4.611, -5.015, 12.243], [-2.083, -0.477, 12.249], [-4.594, -1.996, 12.256], [-2.072, -3.496, 12.285], [-7.107, -6.531, 12.285], [-1.286, -1.977, 14.578], [-3.803, -0.494, 14.579], [-3.811, -6.516, 14.573], [-6.317, -5.013, 14.58], [-3.814, -3.513, 14.574], [-4.608, -1.99, 16.873], [-2.089, -0.481, 16.874], [-7.126, -6.522, 16.869], [-4.608, -5.013, 16.877], [-2.09, -3.502, 16.867], [-5.428, -3.502, 18.179], [-2.906, -1.992, 18.178], [-0.39, -0.48, 18.18], [-5.427, -6.522, 18.182], [-2.907, -5.012, 18.179], [-1.208, -1.99, 19.488], [-3.726, -0.482, 19.487], [-3.725, -6.523, 19.489], [-6.245, -5.012, 19.49], [-3.727, -3.501, 19.485], [-4.529, -1.994, 21.788], [-2.013, -0.483, 21.779], [-7.039, -6.532, 21.78], [-4.517, -5.002, 21.78], [-2.021, -3.495, 21.776]]}}], "notes_on_the_results": {"notes": ["the search could add or remove atoms at the chemical potentials given, as if from a reservoir, and the interface energy includes what that gained; had the two crystals been their only source, with pure elements left over, the same cells would give 2.58 J/m², or less if those elements reacted in turn"]}, "run_times": ["structure search with the learned potential PET-MAD (175 atoms): 1,228 s on 16 vCPUs (AMD EPYC).", "r²SCAN relaxation in our DFT code (175 atoms): 297 s on 16 vCPUs (Intel Xeon).", "r²SCAN single point in our DFT code (175 atoms): 341 s on 16 vCPUs (AMD EPYC)."]}